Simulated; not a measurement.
{"formula": "Li4CuCo5O12", "space_group": "C2", "property": "relaxed structure and formation energy", "method": {"name": "r²SCAN+U (U = 3 eV on Cu and 2.3 eV on Co)", "program": "dft", "known_error": "On oxides, oxysalts and halides of mono- and divalent Cu in our tests, each left out of the fit of its elements' energies, it missed measured formation enthalpies by 0.02 eV per atom on average. Its competing phases and elements may have used any of our builds. Put on one zero, their energies agreed within 0.13 meV per atom in nine of ten, but about one magnetic run in fifty ended in another state."}, "notes": ["A learned potential took the relaxation's first steps, and DFT finished it. No distortion of lower symmetry was looked for, except any that an order of spins or orbitals brings, so the crystal may be unstable against one.", "The hull is built from a list of measured and predicted phases of these elements, in the same method. Most of those were relaxed by a learned potential and then loosely by DFT, which in a few left the potential's cell as it was.", "The energies of the metals with a U, and of O₂, F₂ and Cl₂, each have a shift that is fitted to measured formation enthalpies.", "A label such as Li1 counts that element's sites, in the structure's order.", "The formation energy is relative to bcc Li, Cu's fitted energy, Co's fitted energy and O₂'s fitted energy.", "Its gap is called direct or indirect in the zone of the magnetic cell, which is twice as large as the crystal's primitive cell and folds its bands.", "In our tests on ten oxides and oxychlorides of divalent Cu, the gap in r²SCAN with a U missed measured ones by 0.4 eV on average, and was from 1.0 too narrow to 0.4 too wide.", "r²SCAN+U can choose the wrong magnetic order, or give one to a crystal that really has none.", "Where Cu is beyond divalent, the gap and the moments can be false: r²SCAN with a U gave both to LaCuO₃, whose films are paramagnetic metals (Wang et al., arXiv:2504.07369, 2025).", "With a U, an order of the d orbitals can distort a crystal far more than it really does."], "caution": "Some of these results are doubtful; see the notes after them.", "values": {"formation_energy_eV_per_atom": -1.379, "energy_above_hull_meV_per_atom": 69, "band_gap_eV": 1.28, "gap_is_direct": false, "least_direct_gap_eV": 1.35, "density_g_per_cm3": 4.86, "volume_Å3_per_atom": 8.98, "magnetic_order": "antiferromagnetic", "kind_of_order_is_decided_in_this_method": true, "net_moment_μB_per_formula_unit": 0.0, "dimensions_of_bonding": 3, "is_polar": true, "nearest_neighbours_Å": {"Co–O": 1.85, "Cu–O": 1.97, "Li–O": 2.08}, "neighbours": {"Li1 and Li2": "6 O at 2.08 to 2.20 Å [LiO₆ octahedron, angles 77 to 102°]", "Cu": "6 O (2 at 1.97, 2 at 1.98 and 2 at 2.00 Å) [CuO₆ octahedron, angles 83 to 96°]", "Co1, Co3, Co4 and Co5": "6 O at 1.86 to 1.92 Å [CoO₆ octahedron, angles 83 to 97°]", "Co2": "6 O (2 at 1.85, 2 at 1.87 and 2 at 1.90 Å) [CoO₆ octahedron, angles 85 to 93°]", "O1, O2 and O3": "2 Co at 1.85 to 1.90 Å, 1 Cu at 1.97 to 2.00 Å and 2 Li at 2.12 to 2.20 Å", "O4, O5 and O6": "3 Co at 1.86 to 1.92 Å and 2 Li at 2.08 to 2.14 Å"}, "shortest_distances_of_other_pairs_Å": {"Li–Co": 2.48, "Co–Co": 2.77, "Cu–Co": 2.78, "Li–Li": 2.8, "Li–Cu": 3.69}, "lowest_mixture_of_other_formulas": [{"formula": "LiCoO2", "space_group": "R-3m", "share_of_atoms": 0.727, "formation_energy_eV_per_atom": -1.699, "structure_is_from": "the Materials Project"}, {"formula": "Co3O4", "space_group": "Fd-3m", "share_of_atoms": 0.106, "formation_energy_eV_per_atom": -1.309, "structure_is_from": "the Materials Project"}, {"formula": "CuO", "space_group": "C2/c", "share_of_atoms": 0.091, "formation_energy_eV_per_atom": -0.813, "structure_is_from": "the Materials Project"}, {"formula": "O2", "share_of_atoms": 0.076}], "energy_above_that_mixture_meV_per_atom": 69}, "structure": {"cell": {"a": 4.864, "b": 8.377, "c": 9.821, "beta": 99.27}, "sites": [["Li", "4c", 0.0894, 0, 0.2556], ["Li", "4c", 0.0911, 0.3341, 0.2565], ["Cu", "2a", 0, 0.6734, 0], ["Co", "2a", 0, 0.0054, 0], ["Co", "2a", 0, 0.3407, 0], ["Co", "2b", 0, 0.1688, 0.5], ["Co", "2b", 0, 0.5031, 0.5], ["Co", "2b", 0, 0.8334, 0.5], ["O", "4c", 0.1168, 0.1757, 0.8942], ["O", "4c", 0.1375, 0.4948, 0.8934], ["O", "4c", 0.1387, 0.8458, 0.8928], ["O", "4c", 0.1952, 0.9967, 0.6023], ["O", "4c", 0.2008, 0.3379, 0.6022], ["O", "4c", 0.2044, 0.6705, 0.603]], "relaxed_in": "r²SCAN+U (U = 3 eV on Cu and 2.3 eV on Co)", "before_relaxation": {"source": "a calculated one from the Alexandria database", "space_group": "C2/m", "cell": {"a": 4.884, "b": 8.519, "c": 9.911, "beta": 99.42}, "sites": [["Li", "8j", 0.0876, 0.331, 0.2552], ["Cu", "2a", 0, 0, 0], ["Co", "2d", 0, 0.5, 0.5], ["Co", "4g", 0, 0.3326, 0], ["Co", "4h", 0, 0.1656, 0.5], ["O", "4i", 0.2109, 0, 0.6031], ["O", "4i", 0.3711, 0, 0.1019], ["O", "8j", 0.1357, 0.1745, 0.8937], ["O", "8j", 0.195, 0.3318, 0.6019]]}}, "notes_on_the_results": {"notes": ["The crystal's relaxation began in space group C2/m with 22 atoms in the primitive cell, and didn't keep that symmetry.", "Through its 6 O, each Li shares a face with 1 Co, edges with 3 Li and 3 Co, and corners with 3 Cu and 6 Co. Through its 6 O, Cu shares edges with 6 Co, and corners with 12 Li. Through their 6 O, Co1 and Co2 each share faces with 2 Li, edges with 3 Cu and 3 Co, and corners with 6 Li. Through their 6 O, Co3 to Co5 each share edges with 4 Li and 6 Co, and corners with 4 Li.", "No other structure of this formula was found to lie lower.", "Occupations of the d shells' natural orbitals, out of 1 for each spin, with U = 2.3 eV on Co and 3 eV on Cu: Cu, majority 1.00 × 2, 0.99 × 3 and minority 1.00 × 3, 0.55 × 2; Co3, 0.99 × 3, 0.35, 0.32 in both spins; Co1, majority 0.99, 0.98 × 2, 0.35 × 2 and minority 0.99 × 2, 0.98, 0.35, 0.34; Co2, majority 1.00, 0.99 × 2, 0.55, 0.54 and minority 1.00 × 2, 0.50, 0.35, 0.20. Other sites are left out.", "The electrons with a U may settle in several states, and this is the lowest that a search found in this cell. The orbitals with a U have less symmetry than the starting structure, and the atoms were free to follow."]}, "run_times": {"relaxation_and_ground_state": ["The learned potential PET-OMat, first guess at the structure, which DFT may not use (22 atoms): 9 s on 4 vCPUs (AMD EPYC).", "r²SCAN+U single point, 22 runs (22 atoms): from 29 s (50 k-points, light settings) to 4.2 min (50 k-points, spin-polarised) on 4 vCPUs (Intel Xeon), summing to 46 min.", "r²SCAN+U single point, 31 runs (spin-polarised): from 10 s (44 atoms, 16 k-points, light settings) to 7.7 min (44 atoms, 120 k-points) on 16 vCPUs, summing to 49 min.", "r²SCAN+U search for the lowest filling of the orbitals, 4 runs (spin-polarised, light settings): from 11 min (44 atoms, 6 k-points) to 70 min (22 atoms, 12 k-points) on 4 vCPUs (Intel Xeon), summing to 2.0 h.", "r²SCAN+U relaxation, 4 runs (spin-polarised): from 39 s (22 atoms, 50 k-points, 6 steps) to 20 min (44 atoms, 120 k-points, 11 steps) on 16 vCPUs (Intel Xeon), summing to 24 min.", "r²SCAN+U single point with band energies, 4 runs (44 atoms, 120 k-points, spin-polarised): from 2.2 min (bands at 20 k-points) to 3.4 min (bands at 67 k-points) on 16 vCPUs (Intel Xeon), summing to 11 min.", "Together these used 33 vCPU-hours."]}}